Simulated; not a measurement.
{"formula": "K2BiAuCl6", "space_group": "P1", "property": "Mössbauer parameters", "of": {"nucleus": "197Au"}, "method": {"name": "r²SCAN+rVV10", "program": "dft", "known_error": "Those of linear gold(I) were 11 to 38% too small, and those of square-planar gold(III) up to 1.9 mm/s off, most of all where the measured one is near zero."}, "notes": ["Spin–orbit coupling is left out, which can move the gradients at and beside Bi and Au. In our tests it moved some heavy elements' by next to nothing, and Bi's in Bi₂Se₃ by over half.", "The remaining notes are on the crystal's structure and ground state.", "Without spin–orbit coupling, the gap in r²SCAN+rVV10 of a compound of Pb, Bi or Po can be far wider than the real one, as it is in PbTe and Bi₂Te₃.", "With spin–orbit coupling a gap in r²SCAN+rVV10 is usually too narrow, so it needn't be nearer the real one than the gap without."], "caution": "The crystal's structure or ground state is in some doubt; see the notes after the results.", "values": {"sites": {"Au": {"isomer_shift_mm_per_s": null, "quadrupole_splitting_mm_per_s": -3.85, "Vzz_1e21_V_per_m2": -36.2, "asymmetry": 0.16, "Vzz_axis": "towards a neighbouring Cl"}}}, "structure": {"cell": {"a": 7.595, "b": 7.637, "c": 7.354, "alpha": 118.05, "beta": 90.86, "gamma": 121.61}, "sites": [["K", "1a", 0, 0, 0], ["K", "1a", 0.4996, 0.9452, 0.427], ["Bi", "1a", 0.7222, 0.4005, 0.1306], ["Au", "1a", 0.1686, 0.3941, 0.8195], ["Cl", "1a", 0.0575, 0.4912, 0.3591], ["Cl", "1a", 0.3549, 0.2324, 0.7996], ["Cl", "1a", 0.4737, 0.3094, 0.3589], ["Cl", "1a", 0.5666, 0.9239, 0.8578], ["Cl", "1a", 0.8551, 0.8727, 0.3387], ["Cl", "1a", 0.9437, 0.5099, 0.8321]], "relaxed_in": "r²SCAN+rVV10", "starting_structure": "a calculated one from the Alexandria database"}, "ground_state": {"method": "r²SCAN+rVV10", "program": "dft", "energy_above_hull_meV_per_atom": 86, "magnetic_order": "none"}, "notes_on_the_results": {"notes": ["The parameters are for atoms at rest. Velocities are for the γ ray of 77.3 keV. The splitting has the sign of eQVzz, for the ground level's tabulated quadrupole moment Q of +547 mb (Stone, IAEA, INDC(NDS)-0833, 2021).", "At Au the isomer shift comes out as −0.19 mm/s.", "By Löwdin's projections in the DFT code, Au's d orbitals hold 9.71 electrons, and dxy + dx²−y² − (dxz + dyz)/2 − dz² is +0.26, with z along the axis of Vzz. These counts move charge from anions to cations, so they compare only between sites with like neighbours, and to about 0.03 electron. A positive imbalance makes Vzz more positive, but uneven p orbitals, which aren't counted, often outweigh it.", "The isomer shift is against a source in Pt, from the density at the nucleus by a straight line that is fitted to the measured shifts of 12 sites. It misses those by nearly a fifth of their range, so the shift isn't given as a value.", "The remaining notes are on the crystal's structure and ground state.", "The crystal's relaxation moved far from the starting structure."]}, "run_times": {"this_property": ["r²SCAN+rVV10 single point with electric field gradients (10 atoms, 5×5×5 k-mesh): 53 s on 4 vCPUs (Intel Xeon).", "r²SCAN+rVV10 single point (10 atoms, 5×5×5 k-mesh): 21 s on 16 vCPUs (Intel Xeon).", "Together these used 9.1 vCPU-minutes."]}}